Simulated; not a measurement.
{"formula": "Tl2Y2HfSe6", "space_group": "C2/m", "property": "electric field gradients and quadrupole couplings", "method": {"name": "r²SCAN+rVV10", "program": "dft", "known_error": "In our tests on 74 crystals, 83 quadrupole couplings of various elements lay typically 10% from the measured ones, and within 25% four times in five, though small ones can be far off."}, "notes": ["The gradients are for atoms at rest. Vzz is the tensor's principal value of largest size. A coupling is the size of eQVzz/h, for the isotope's tabulated quadrupole moment Q (Stone, IAEA, INDC(NDS)-0833, 2021). A site's number counts its element's sites in the structure's order.", "Spin–orbit coupling is left out, which can move the gradients at and beside Tl and Hf. In our tests it moved some heavy elements' by next to nothing, and Bi's in Bi₂Se₃ by over half.", "We haven't compared a gradient at Tl with measurement, so the known error doesn't cover it.", "The remaining notes are on the crystal's structure and ground state.", "The gap in r²SCAN+rVV10 is typically 20 to 30% too narrow, by our tests."], "caution": "Some of these results are doubtful; see the notes after them.", "structure": {"cell": {"a": 6.973, "b": 12.04, "c": 8.071, "beta": 107.32}, "sites": [["Tl", "4g", 0, 0.1706, 0], ["Y", "4h", 0, 0.3325, 0.5], ["Hf", "2c", 0, 0, 0.5], ["Se", "4i", 0.2454, 0, 0.2969], ["Se", "8j", 0.2288, 0.1568, 0.7025]], "relaxed_in": "r²SCAN+rVV10", "starting_structure": "a calculated one from the Alexandria database"}, "values": {"sites": {"Tl": {"Vzz_1e21_V_per_m2": -7.1, "asymmetry": 0.04}, "Y": {"Vzz_1e21_V_per_m2": 0.74, "asymmetry": 0.25}, "Hf": {"Vzz_1e21_V_per_m2": -2.78, "asymmetry": 0.49, "Vzz_axis": "along c", "isotope": "177Hf", "quadrupole_coupling_size_MHz": 227, "highest_NQR_line_MHz": 47.4}, "Se1": {"Vzz_1e21_V_per_m2": 2.38, "asymmetry": 0.2}, "Se2": {"Vzz_1e21_V_per_m2": -4.5, "asymmetry": 0.92}}}, "ground_state": {"method": "r²SCAN+rVV10", "program": "dft", "energy_above_hull_meV_per_atom": 21, "magnetic_order": "none"}, "notes_on_the_results": {"notes": ["Where the asymmetry is near 1, Vzz's sign and axis say little."]}, "run_times": {"this_property": ["r²SCAN+rVV10 single point with electric field gradients (11 atoms, 108 k-points): 25 s on 16 vCPUs (Intel Xeon)."]}}